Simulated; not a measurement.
{"formula": "NpPO4", "space_group": "P2_1/c", "property": "relaxed structure and formation energy", "method": {"name": "r²SCAN", "program": "dft", "known_error": "On compounds of Pa to Cm in our tests, with or without rVV10, it missed over 50 measured formation enthalpies by 0.07 to 0.08 eV per atom and 147 volumes by 2.2% on average."}, "notes": ["A learned potential took the relaxation's first steps, and DFT finished it. No distortion of lower symmetry was looked for, except any that an order of spins or orbitals brings, so the crystal may be unstable against one.", "The values with spin–orbit coupling rest on a further run, with no atom moved and the spins started along c. All the others leave it out. With Pa to Cm we haven't tested the coupling's effect on the formation energy against measurement, and it can differ much between functionals and between programs.", "The hull is built from a list of measured and predicted phases of these elements, in the same method. Most of those were relaxed by a learned potential and then loosely by DFT, which in a few left the potential's cell as it was.", "In our tests the cohesive energies of Th to Cm missed by up to 1 eV per atom.", "A label such as O1 counts that element's sites, in the structure's order.", "The formation energy is relative to α-Np, black P (measured enthalpies usually start from red P or else from white P, which lies higher) and O₂ molecules.", "Our list of phases has no other structure of this formula, so none was compared.", "A partly filled 5f shell has several states in r²SCAN, and a calculation can end in one that is up to 0.1 eV per atom above the lowest, with another gap and another ranking of the magnetic orders.", "The moments on neptunium are the spins alone, without the orbital moment, which opposes the spin and is usually as large or larger. The real moments on neptunium, and their order, may be quite different, or they may vanish.", "Neptunium has no stable isotope, so this crystal is radioactive.", "With spin–orbit coupling a gap in r²SCAN is usually too narrow, so it needn't be nearer the real one than the gap without.", "r²SCAN can choose the wrong magnetic order, or give one to a crystal that really has none."], "values": {"formation_energy_eV_per_atom": -3.11, "energy_above_hull_meV_per_atom": 0, "cohesive_energy_eV_per_atom": 6.29, "band_gap_eV": 1.98, "gap_is_direct": false, "least_direct_gap_eV": 2.0, "density_g_per_cm3": 7.34, "volume_Å3_per_atom": 12.52, "magnetic_order": "antiferromagnetic", "kind_of_order_is_decided_in_this_method": true, "net_moment_μB_per_formula_unit": 0.0, "formation_energy_with_spin_orbit_eV_per_atom": -3.066, "band_gap_with_spin_orbit_eV": 1.82, "dimensions_of_bonding": 3, "is_polar": false, "nearest_neighbours_Å": {"P–O": 1.53, "Np–O": 2.43}, "neighbours": {"Np": "9 O at 2.43 to 2.76 Å [1 more O at 3.17 Å]", "P": "4 O (1 at 1.53, 2 at 1.54 and 1 at 1.55 Å)", "O1": "1 P at 1.55 Å and 3 Np (1 at 2.61, 1 at 2.65 and 1 at 2.76 Å)", "O2": "1 P at 1.54 Å and 2 Np at 2.43 and 2.54 Å", "O3": "1 P at 1.54 Å and 2 Np at 2.49 and 2.59 Å", "O4": "1 P at 1.53 Å and 2 Np at 2.44 and 2.52 Å"}, "lowest_mixture_of_other_formulas": [{"formula": "Np2O(PO4)2", "space_group": "Cmce", "share_of_atoms": 0.867, "formation_energy_eV_per_atom": -3.029, "structure_is_by_analogy": true}, {"formula": "NpO2", "space_group": "Fm-3m", "share_of_atoms": 0.1, "formation_energy_eV_per_atom": -3.689, "structure_is_from": "the Materials Project"}, {"formula": "P", "share_of_atoms": 0.033}], "energy_above_that_mixture_meV_per_atom": -116}, "structure": {"cell": {"a": 6.468, "b": 7.032, "c": 8.209, "beta": 126.41}, "sites": [["Np", "4e", 0.1826, 0.1645, 0.2834], ["P", "4e", 0.3074, 0.6642, 0.1945], ["O", "4e", 0.1151, 0.6681, 0.6172], ["O", "4e", 0.196, 0.5069, 0.2521], ["O", "4e", 0.3301, 0.6062, 0.0248], ["O", "4e", 0.417, 0.2164, 0.1286]], "relaxed_in": "r²SCAN", "before_relaxation": {"source": "a guess, made by putting other elements into another crystal's structure, and relaxing or resizing it with learned potentials", "space_group": "P2_1/c", "cell": {"a": 6.418, "b": 7.025, "c": 8.144, "beta": 126.1}, "sites": [["Np", "4e", 0.1816, 0.1605, 0.2821], ["P", "4e", 0.3066, 0.6622, 0.1947], ["O", "4e", 0.1133, 0.6704, 0.6164], ["O", "4e", 0.192, 0.5054, 0.2499], ["O", "4e", 0.3335, 0.6046, 0.0261], ["O", "4e", 0.419, 0.2149, 0.1276]]}}, "notes_on_the_results": {"notes": ["Through its 9 O, Np shares edges with 6 Np and 2 P, and corners with 5 P. Through its 4 O, P shares edges with 2 Np, and corners with 5 Np.", "The relaxed crystal is itself among the listed phases, one built by analogy with a form of PuPO₄.", "The band gap is indirect, from the zone-boundary point k = (0, 0.5, 0.5) to a point near k = (0.36, 0.5, −0.73). The least direct gap lies at a point near k = (0.17, 0.5, 0.33). r²SCAN puts the filled 5f levels of neptunium too high and the empty ones too low, so the real gap may be much wider than r²SCAN's, as it was by 1.5 to 2 eV in our tests of three dioxides. Here k is in the reciprocal axes of the conventional cell."]}, "run_times": {"relaxation_and_ground_state": ["The learned potential PET-OMat, first guess at the structure, which DFT may not use (24 atoms): 10 s on 4 vCPUs (Intel Xeon).", "r²SCAN single point, 7 runs (24 atoms, spin-polarised): from 69 s (24 k-points, light settings) to 2.9 min (36 k-points) on 4 vCPUs (Intel Xeon), summing to 13 min.", "r²SCAN single point, 13 runs (spin-polarised): from 21 s (48 atoms, 12 k-points, light settings) to 5.8 min (24 atoms, 126 k-points) on 16 vCPUs, summing to 18 min.", "r²SCAN relaxation (24 atoms, 36 k-points, spin-polarised, 8 steps): 5.0 min on 16 vCPUs (Intel Xeon).", "r²SCAN single point with band energies, 3 runs (24 atoms, spin-polarised): from 32 s (3×3×3 k-mesh, bands at 15 k-points) to 6.0 min (126 k-points, bands at 100 k-points) on 16 vCPUs, summing to 10 min.", "r²SCAN+SOC single point with band energies, 2 runs (24 atoms, 3×3×3 k-mesh): 9.6 min (bands at 15 k-points) and 15 min (with a search for the band edges over many further k-points) on 16 vCPUs.", "Together these used 16 vCPU-hours."]}}